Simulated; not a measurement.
{"formula": "Li2CaPaF8", "space_group": "I-4", "property": "relaxed structure and formation energy", "method": {"name": "r²SCAN", "program": "dft", "known_error": "On compounds of Pa to Cm in our tests, with or without rVV10, it missed over 50 measured formation enthalpies by 0.07 to 0.08 eV per atom and 147 volumes by 2.2% on average. Its competing phases and elements may have used any of our builds. Put on one zero, their energies agreed within 0.13 meV per atom in nine of ten, but about one magnetic run in fifty ended in another state."}, "notes": ["A learned potential took the relaxation's first steps, and DFT finished it. No distortion of lower symmetry was looked for, except any that an order of spins or orbitals brings, so the crystal may be unstable against one.", "The values with spin–orbit coupling rest on a further run, with no atom moved and the spins started along c. All the others leave it out. With Pa to Cm we haven't tested the coupling's effect on the formation energy against measurement, and it can differ much between functionals and between programs.", "The hull is built from a list of measured and predicted phases of these elements, in the same method. Most of those were relaxed by a learned potential and then loosely by DFT, which in a few left the potential's cell as it was.", "In our tests the cohesive energies of Th to Cm missed by up to 1 eV per atom.", "A label such as Li1 counts that element's sites, in the structure's order.", "The formation energy is relative to bcc Li, fcc Ca, tetragonal Pa and F₂ molecules.", "Our list of phases has no other structure of this formula, so none was compared.", "Few compounds of Pa have been made, so a missing competing phase is likelier than usual.", "A partly filled 5f shell has several states in r²SCAN, and a calculation can end in one that is up to 0.1 eV per atom above the lowest, with another gap and another ranking of the magnetic orders.", "The moments on protactinium are the spins alone, without the orbital moment, which opposes the spin and is usually as large or larger. The real moments on protactinium, and their order, may be quite different, or they may vanish.", "Protactinium has no stable isotope, so this crystal is radioactive.", "With spin–orbit coupling a gap in r²SCAN is usually too narrow, so it needn't be nearer the real one than the gap without.", "r²SCAN can choose the wrong magnetic order, or give one to a crystal that really has none."], "caution": "Some of these results are doubtful; see the notes after them.", "values": {"formation_energy_eV_per_atom": -3.861, "energy_above_hull_meV_per_atom": 0, "cohesive_energy_eV_per_atom": 5.42, "band_gap_eV": 1.02, "gap_is_direct": true, "least_direct_gap_eV": 1.02, "density_g_per_cm3": 4.81, "volume_Å3_per_atom": 12.57, "magnetic_order": "ferromagnetic", "kind_of_order_is_decided_in_this_method": false, "net_moment_μB_per_formula_unit": 1.0, "formation_energy_with_spin_orbit_eV_per_atom": -3.861, "band_gap_with_spin_orbit_eV": 0.88, "dimensions_of_bonding": 3, "is_polar": false, "nearest_neighbours_Å": {"Li–F": 1.88, "Pa–F": 2.28, "Ca–F": 2.33}, "neighbours": {"Li1": "4 F at 1.90 Å [LiF₄ tetrahedron, angles 103 to 122°]", "Li2": "4 F at 1.88 Å [LiF₄ tetrahedron, angles 102 to 127°]", "Ca": "8 F (4 at 2.33 and 4 at 2.39 Å) [CaF₈ triangular dodecahedron]", "Pa": "8 F (4 at 2.28 and 4 at 2.34 Å) [PaF₈ triangular dodecahedron]", "F1": "1 Li at 1.90 Å, 1 Ca at 2.33 Å and 1 Pa at 2.34 Å", "F2": "1 Li at 1.88 Å, 1 Pa at 2.28 Å and 1 Ca at 2.39 Å"}, "shortest_distances_of_other_pairs_Å": {"Li–Ca": 3.7, "Li–Pa": 3.7, "Li–Li": 3.8, "Ca–Pa": 3.8}, "lowest_mixture_of_other_formulas": [{"formula": "Li2PaF6", "space_group": "P-31m", "share_of_atoms": 0.75, "formation_energy_eV_per_atom": -3.724, "structure_is_from": "OQMD"}, {"formula": "CaF2", "space_group": "Fm-3m", "share_of_atoms": 0.25, "formation_energy_eV_per_atom": -4.245, "structure_is_from": "the Materials Project"}], "energy_above_that_mixture_meV_per_atom": -7}, "structure": {"cell": {"a": 5.229, "c": 11.032}, "sites": [["Li", "2a", 0, 0, 0], ["Li", "2c", 0, 0.5, 0.25], ["Ca", "2b", 0, 0, 0.5], ["Pa", "2d", 0, 0.5, 0.75], ["F", "8g", 0.1575, 0.276, 0.9173], ["F", "8g", 0.1609, 0.7784, 0.3267]], "relaxed_in": "r²SCAN", "before_relaxation": {"source": "a calculated one, made by putting other elements into a structure from the Materials Project or the Crystallography Open Database and relaxing it with the learned potential PET-OMat", "space_group": "I-4", "cell": {"a": 5.316, "c": 11.076}, "sites": [["Li", "2a", 0, 0, 0], ["Li", "2c", 0, 0.5, 0.25], ["Ca", "2b", 0, 0, 0.5], ["Pa", "2d", 0, 0.5, 0.75], ["F", "8g", 0.1582, 0.2761, 0.9163], ["F", "8g", 0.165, 0.7787, 0.3275]]}}, "notes_on_the_results": {"notes": ["The lowest orders that were compared lie within 1 meV per magnetic atom of each other, so in this method the crystal would order only below about 10 K, if at all, unless other pairs of spins couple more strongly.", "Through its 4 F, each Li shares corners with 4 Ca and 4 Pa. Through its 8 F, Ca shares edges with 4 Pa, and corners with 8 Li. Through its 8 F, Pa shares edges with 4 Ca, and corners with 8 Li.", "The magnetic order is undecided, since the lowest states are too close to rank with confidence.", "The band gap is direct, at Γ. Both edges of the gap belong to the majority spin. The valence bands are as high at the zone-boundary point k = (0, 0, 1), to within 0.01 eV. r²SCAN puts the filled 5f levels of protactinium too high and the empty ones too low, so the real gap may be much wider than r²SCAN's, as it was by 1.5 to 2 eV in our tests of three dioxides. Here k is in the reciprocal axes of the conventional cell."]}, "run_times": {"relaxation_and_ground_state": ["r²SCAN single point, 8 runs: from 6 s (12 atoms, 36 k-points, light settings) to 67 s (12 atoms, 256 k-points, spin-polarised) on 4 vCPUs (Intel Xeon), summing to 3.4 min.", "r²SCAN single point, 2 runs (24 atoms, spin-polarised): 13 s (32 k-points, light settings) and 14 s (128 k-points) on 16 vCPUs.", "r²SCAN relaxation (12 atoms, 75 k-points, spin-polarised, 6 steps): 16 s on 16 vCPUs (Intel Xeon).", "r²SCAN single point with band energies, 2 runs (12 atoms, 256 k-points, spin-polarised): 23 s (bands at 10 k-points) and 25 s (bands at 80 k-points) on 16 vCPUs (Intel Xeon).", "r²SCAN single point with band energies (12 atoms, 36 k-points, bands at 15 k-points, spin-polarised): 24 s on 4 vCPUs (Intel Xeon).", "r²SCAN+SOC single point with band energies, 2 runs (12 atoms, 36 k-points): 10 s (with a search for the band edges over many further k-points) and 13 s (bands at 15 k-points) on 16 vCPUs (AMD EPYC).", "Together these used 46 vCPU-minutes."]}}